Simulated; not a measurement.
{"formula": "TiAl", "space_group": "P4/mmm", "property": "dilute substitutional solute", "of": {"solute": "Ta"}, "method": {"name": "r²SCAN supercell, relaxed in a fixed cell and corrected for its strain", "program": "dft", "known_error": "In pure non-magnetic metals, plain r²SCAN missed 22 measured heats of solution by 0.13 eV on average and up to 0.5, 32 changes of volume by 0.6 Å³ and up to 3.8, with transition metals' the worst, and 18 bindings with a vacancy by 0.07 eV and up to 0.2, and all three heats at saturation were 0.3 to 0.7 eV too high; no compound was checked; no magnet was checked in this functional."}, "notes": ["Those differ slightly, which adds to the error of any difference between the runs, and can by itself fail a check.", "One atom of Ta took the place of one of Ti or Al in an antiferromagnetic supercell of 48 atoms that repeats every 9.4 Å, and the atoms were relaxed in the fixed cell. Each of two unlike sites was calculated.", "No site between the atoms was calculated. Each relaxation kept its starting symmetry, so a lower form with less would have been missed. Zero-point motion and the entropy of vibrations are left out."], "caution": "Some of these results are doubtful; see the notes after them.", "structure": {"cell": {"a": 2.81, "c": 4.075}, "sites": [["Ti", "1a", 0, 0, 0], ["Al", "1d", 0.5, 0.5, 0.5]], "relaxed_in": "r²SCAN", "starting_structure": "a calculated one from the Materials Project"}, "values": {"heat_of_solution_from_its_element_eV": null, "heat_of_solution_at_saturation_eV": null, "change_of_volume_Å3_per_solute_atom": null}, "ground_state": {"method": "r²SCAN", "program": "dft", "energy_above_hull_meV_per_atom": 0, "magnetic_order": "antiferromagnetic", "kind_of_order_is_decided_in_this_method": false}, "notes_on_the_results": {"notes": ["With the Ta on Al, a check fails. It changes the moments of atoms over 5.7 Å away by up to 0.6 μB, so the supercell has left the crystal's magnetic state. So the numbers below are only as calculated, and none counts as a value.", "Its heat of solution on Ti is −0.12 eV, counted from bcc Ta (space group Im-3m), so dissolving it gives off heat. That is for the growth of the host that favours the solute most, with a chemical potential, counted from the element at 0 K, of −0.37 eV for Ti, in equilibrium with solid Ti₂Al₃ (structure by analogy). It would be 0.41 eV on Al, in the growth that favours each. So those differences aren't site preferences. In a growth in which the host is poorest in Ti, the Ta prefers the site of Ti to that of Al by 0.76 eV. In a growth in which the host is poorest in Al, the Ta prefers the site of Ti to that of Al by 0.31 eV. At saturation the heat on Ti is 0.08 eV, with chemical potentials, counted from the elements at 0 K, of −0.19 eV for Ta and −0.37 eV for Ti, in equilibrium with solid Ta₂Al from the Materials Project and solid TiAl₂ from the Materials Project. The higher that is, the less dissolves.", "Relaxing moves the nearest atoms: 4 Ti by under 0.01 Å on average; 8 Al by under 0.01 Å on average. By the cell's stress and the host's bulk modulus, each atom of Ta would swell the crystal by 0.6 Å³, or 4% of a mean atom's volume. The Ta has a moment of 0.13 μB. A real solute's may fluctuate or be screened, which this calculation can't show, and its size and heat depend on it. The cell has a net moment of 0.44 μB, along the solute's.", "The remaining notes are on the crystal's structure and ground state.", "The magnetic order is undecided, since the lowest states are too close to rank with confidence. Only some starts reach its moments, and DFT often gives such a metal moments that the real one lacks, so this one's may not be real."]}, "run_times": {"this_property": ["Choice of a supercell: 3 s on 16 vCPUs (AMD EPYC).", "r²SCAN single point, 8 runs (spin-polarised): from 29 s (4 atoms, 2,520 k-points) to 5.5 min (48 atoms, 210 k-points) on 16 vCPUs (AMD EPYC), summing to 14 min.", "r²SCAN relaxation in a fixed cell, 4 runs (48 atoms, 3×3×3 k-mesh, spin-polarised): from 65 s (3 steps) to 2.6 min (2 steps) on 16 vCPUs (AMD EPYC), summing to 7.3 min.", "r²SCAN relaxation in a fixed cell, with its SCF unconverged (48 atoms, 3×3×3 k-mesh, spin-polarised): 12 min on 16 vCPUs (AMD EPYC).", "r²SCAN relaxation in a fixed cell (48 atoms, 3×3×3 k-mesh, spin-polarised, 4 steps): 23 min on 32 vCPUs (AMD EPYC).", "r²SCAN single point (48 atoms, 210 k-points, spin-polarised): 3.1 h on 16 vCPUs (AMD EPYC).", "Together these used 71 vCPU-hours.", "Its runs, timed or not, include those on the perfect crystal, but not any shared ones behind its elements' energies and its competing phases."]}}